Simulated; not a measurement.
{"formula": "Cu2MgSiSe2S2", "space_group": "Fmm2", "property": "second-order optical susceptibility", "method": {"name": "r²SCAN perturbation theory to third order, for the electrons at low frequency with the ions held", "program": "The DFT code, with our own scripts for the figures over directions", "known_error": "In our tests on 17 crystals with gaps over 1.5 eV in r²SCAN, a main entry was typically 15% from the one measured with infrared light and at worst 3 times it, in NaNO₂, and small entries were far rougher."}, "notes": ["The response has local fields but no excitons, and keeps r²SCAN's own gap, which is about 1.7 eV on its k-mesh, though a mesh can miss the band edges.", "d is half of χ⁽²⁾, in Voigt's notation with x, y and z along a, b and c. Symmetry, and Kleinman's at low frequency, gives the entries that aren't listed, and all change sign in the inverted crystal.", "A powder's d is Kurtz and Perry's root mean square over orientations, which ignores phase matching. The largest d is a size, without its sign.", "Copper's filled 3d levels lie too high in r²SCAN, which often makes the gap far too narrow, so the electrons' response may be several times too large.", "A direction in square brackets is a lattice vector's.", "The remaining notes are on the crystal's structure and ground state.", "r²SCAN puts Cu's and Ag's filled d levels too high, so such a compound's gap is typically 0.6 to 1.1 eV too narrow, and can close."], "structure": {"cell": {"a": 7.811, "b": 7.832, "c": 10.548}, "sites": [["Cu", "8b", 0.25, 0.25, 0], ["Mg", "4a", 0, 0, 0.2234], ["Si", "4a", 0, 0, 0.7328], ["Se", "8c", 0, 0.2318, 0.864], ["S", "8d", 0.2214, 0, 0.6101]], "relaxed_in": "r²SCAN", "starting_structure": "a calculated one from the Open Quantum Materials Database"}, "values": {"powder_d_pm_per_V": 6.12, "largest_d_with_pump_and_harmonic_polarised_alike_pm_per_V": 10.1, "light_polarised_for_that_d": "along [011]", "d_pm_per_V": {"d33": 8.75, "d32": 6.48, "d31": -3.9}, "refractive_indices_for_light_polarised": {"along a": 2.501, "along b": 2.557, "along c": 2.638}, "miller_ratio_pm_per_V": 0.035}, "ground_state": {"method": "r²SCAN", "program": "dft", "energy_above_hull_meV_per_atom": 25, "magnetic_order": "none"}, "notes_on_the_results": {"notes": ["Miller's ratio is the powder's d over the cube of the mean linear susceptibility. The run bounds its own numerical error at 0.02 pm/V in an entry of d."]}, "run_times": {"this_property": ["r²SCAN DFPT Raman tensors and χ⁽²⁾ with their ground state (8 atoms, 4×4×4 k-mesh, 7×7×7 k-mesh for the density and further k-points of its own for the field's response): 3.4 min on 16 vCPUs (AMD EPYC)."]}}